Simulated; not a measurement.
{"formula": "Nb", "space_group": "Im-3m", "property": "relaxed structure and ground state", "method": {"name": "r²SCAN", "program": "VASP 6.6.1", "in_general": "The crystal is relaxed with density functional theory in VASP, a plane-wave PAW code, using r²SCAN, a meta-GGA functional, with spin. DFT starts from a learned potential's guess (PET-MAD or PET-OMat) where that lies near the starting structure, and from the starting structure too where the guess goes far. A few collinear magnetic orders are tried wherever a moment survives, and the relaxation keeps the starting symmetry unless such an order lowers it. All this is at 0 K, for perfectly ordered crystals, without zero-point energy, spin–orbit coupling, a Hubbard U or long-range dispersion forces. VASP gives the energies, forces and stresses, and our own optimiser moves the atoms and the cell, with the stress corrected for the finite cutoff."}, "structure": {"cell": {"a": 3.304}, "sites": [["Nb", "2a", 0, 0, 0]], "relaxed_in": "r²SCAN", "starting_structure": "a measured one from the Crystallography Open Database", "before_relaxation": {"space_group": "Im-3m", "cell": {"a": 3.306}, "sites": [["Nb", "2a", 0, 0, 0]]}}, "values": {"volume_Å3_per_atom": 18.03, "density_g_per_cm3": 8.56, "formation_energy_eV_per_atom": -0.002, "cohesive_energy_eV_per_atom": 6.41, "band_gap_eV": 0.0, "magnetic_order": "none"}, "measured": ["Measured at an unlisted temperature: a = 3.300 Å (Wyckoff, Crystal Structures, volume 1, 1963; COD 9008546). The relaxed volume is 0.4% larger.", "The calculation began from the structure of COD 1539041 (Roberge, Journal of the Less-Common Metals 40, 161, 1975)."], "notes_on_the_results": {"notes": ["Relaxed Nb: space group Im-3m, 1 atom in the primitive cell, 18.03 Å³ per atom, 8.56 g/cm³", "Neighbours: Nb has 14 Nb (8 at 2.86 and 6 at 3.30 Å).", "Formation energy: −0.002 eV per atom, from bcc Nb (space group Im-3m).", "Magnetism: no moments. No lower state came from starting with parallel or opposed spins. The first, coarse run had moments, which died in the relaxation.", "Band gap (r²SCAN): none, so it is a metal. The density of states at the Fermi level, averaged over about 0.1 eV, is 1.45 per eV per atom."]}, "run_times": {"this_calculation": ["VASP, r²SCAN single point, 6 runs (light settings): from 18 s (1 atom, 7×7×7 k-mesh, spin-polarised) to 1.7 min (2 atoms, 1,024 k-points, spin-polarised) on 4 vCPUs (AMD EPYC), summing to 3.9 min.", "The learned potential PET-OMat, finite-difference Hessian to precondition DFT's relaxation, 3 runs (1 atom): 10 to 12 s each on 4 vCPUs (AMD EPYC), summing to 34 s.", "VASP, r²SCAN relaxation, 3 runs (1 atom, 2 steps): from 62 s (19×19×19 k-mesh) to 81 s (14×14×14 k-mesh, spin-polarised) on 4 vCPUs (AMD EPYC), summing to 3.5 min.", "VASP, r²SCAN single point with band energies (1 atom, 14×14×14 k-mesh, bands at 198 k-points): 36 s on 4 vCPUs (AMD EPYC).", "Together these used 34 vCPU-minutes."]}}